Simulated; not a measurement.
{"formula": "BrF3", "space_group": "Cmc2_1", "property": "refractive index and optical absorption", "method": {"name": "r²SCAN+rVV10 by independent particles, moved to HSE06's gap, without excitons, local fields, phonons or spin–orbit coupling", "program": "dft", "known_error": "In our tests on 54 crystals with direct gaps over 1.2 eV, it missed the refractive index measured below the gap by 3% on average, while Abbe numbers were about a quarter too high, and absorption near the edge was often only half the measured."}, "notes": ["Local fields would lower the index and the absorption most for light polarised perpendicular to its chains.", "The onsets rest on HSE06's gap, which is too narrow in such halides, and leave out excitons, which lower a real edge and so take back part of that error. In our tests on five, that gap lay from 1.5 eV under the measured edge of absorption to 0.3 above it.", "Coordinates of k are in the reciprocal axes of the conventional cell.", "The remaining notes are on the crystal's structure and ground state.", "The gap of a halide in r²SCAN+rVV10 is typically 25 to 35% too narrow, by our tests."], "caution": "Some of these results are doubtful; see the notes after them.", "structure": {"cell": {"a": 5.159, "b": 7.319, "c": 6.318}, "sites": [["Br", "4a", 0, 0.1582, 0], ["F", "4a", 0, 0.0805, 0.6562], ["F", "4a", 0, 0.2569, 0.2541], ["F", "4a", 0, 0.3847, 0.8897]], "relaxed_in": "r²SCAN+rVV10", "starting_structure": "a measured one from the Crystallography Open Database"}, "values": {"refractive_index_at_long_wavelengths": 1.75, "electronic_permittivity": 3.07, "refractive_index_at_589_nm": 1.79, "refractive_index_at_589_nm_by_polarisation": {"along a": 1.42, "along b": 1.92, "along c": 1.97}, "birefringence_at_long_wavelengths": 0.508, "birefringence_at_589_nm": 0.547, "abbe_number": 31, "onset_of_direct_absorption_at_1_per_μm_eV": 4.69, "onset_above_band_gap_eV": 0.62, "onset_of_direct_absorption_at_10_per_μm_eV": 6.21, "direct_absorption_at_589_nm_per_μm": 0, "efficiency_of_an_ideal_solar_cell_0.5_μm_thick_by_direct_absorption_percent": 0.0}, "ground_state": {"method": "r²SCAN+rVV10", "program": "dft", "energy_above_hull_meV_per_atom": 0, "magnetic_order": "none"}, "notes_on_the_results": {"notes": ["Every transition is moved up by 1.40 eV, which makes the least direct gap 4.38 eV, as in HSE06. The band gap in HSE06 is 4.07 eV, and without phonons nothing is absorbed between the two.", "The transition across r²SCAN+rVV10's least direct gap, at the zone-boundary point k = (0, 1, 0), is weak: its Kane energy 2|p|²/m is 0.03 eV, as a mean over polarisations (0.10 along a, 0.00 along b and 0.00 along c). The first transition at that point whose mean Kane energy is 1 eV or more lies 2.04 eV higher.", "Direct absorption that is under 1 per μm, but can still matter in a thick piece, begins at the least direct gap of 4.38 eV.", "Some polarisation reaches 1 per μm at 4.48 eV, and at 4.75 eV all of them do, a spread of 0.27 eV. By axis, it is first reached at 4.48 eV along a, 4.75 eV along b and 4.68 eV along c.", "Up to 11 eV, the mean ε₂, smoothed by 0.1 eV, has 5 peaks, of which the lowest in energy and the most prominent are 0.57 at 5.2 eV, 9.8 at 6.7 eV, 8.0 at 8.2 eV and 3.7 at 8.9 eV.", "Spin–orbit coupling, which is left out, narrows the band gap by 0.05 eV, and may move the onsets by as much.", "The remaining notes are on the crystal's structure and ground state.", "Its volume ends 7% smaller than in the measured structure from which it began. The calculation leaves out thermal and zero-point expansion."]}, "run_times": {"this_property": ["HSE06 single point with band energies (8 atoms, 108 k-points, bands at 3 k-points): 15 s on 16 vCPUs (AMD EPYC).", "r²SCAN+rVV10 single point with independent-particle optics (8 atoms, 144 k-points, 72-point k-mesh for the optics, 54 bands, k·p interpolation between the k-points): 29 s on 4 vCPUs (AMD EPYC).", "r²SCAN+rVV10 single point with independent-particle optics (8 atoms, 144 k-points, 1 k-point for the optics, 14 empty bands): 14 s on 4 vCPUs (AMD EPYC).", "Together these used 6.9 vCPU-minutes."]}}